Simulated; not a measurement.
{"series": "Loss of NMe2 from Ti(NMe2)ₙ(OMe)₄₋ₙ as a radical, in the gas", "what_changes": "the number of NMe2 ligands, n", "about": "These values are gathered from the members' own records, and the series may have further members that aren't given here. A pair of members is compared in the methods that have both. The methods disagree on it if two put it in opposite orders, each by more than any stated margin, and it's otherwise too close to tell if one is within that margin. Signs are counted likewise. A percentage is null where the mean size is within the margin. Agreement between methods doesn't show that they're right.", "quantities": [{"quantity": "the reaction's enthalpy at 298 K, in kJ/mol", "methods_and_checks": ["Single points, in Gaussian bases, on PBE0-D3(BJ) structures, with shared vibrational and spin–orbit terms. CCSD(T) is in a triple-zeta basis, with MP2's correction to quadruple zeta. A member may never have been made. The check that follows covers only the members that are marked as within it. On 30 measured transition metals' bond enthalpies (nearly all to F, Cl or methyl, and none of them to Zr or Hf), ωB97M-V is off by a mean of 18 kJ/mol (4.8%), and passes the marks that were set beforehand."], "members": [{"member": "Ti(NMe2)(OMe)3", "note": "ωB97M-V's reaction energy is 27 kJ/mol below CCSD(T)'s 314 (both electronic), so the main value is unsure.", "ωB97M-V": 276.3, "PBE0-D3(BJ)": 280.1, "r²SCAN-D4": 294.3, "ωB97M(2)": 297.3, "CCSD(T)": 303.4}, {"member": "Ti(NMe2)3(OMe)", "note": "ωB97M-V's reaction energy is 33 kJ/mol below CCSD(T)'s 349 (both electronic), so the main value is unsure.", "ωB97M-V": 305.6, "PBE0-D3(BJ)": 305.9, "r²SCAN-D4": 316.5, "ωB97M(2)": 331.0, "CCSD(T)": 338.6}, {"member": "Ti(NMe2)4", "note": "ωB97M-V's reaction energy is 34 kJ/mol below CCSD(T)'s 361 (both electronic), so the main value is unsure.", "ωB97M-V": 316.8, "PBE0-D3(BJ)": 316.2, "r²SCAN-D4": 323.8, "ωB97M(2)": 342.7, "CCSD(T)": 350.7}], "agreement": {"margin": 4.0, "all methods": {"on_each_member's_sign": {"agree": 3, "disagree": 0}, "on_each_pair's_order": {"agree": 3, "disagree": 0}}, "PBE0-D3(BJ) against ωB97M-V": {"on_each_member's_sign": {"agree": 3, "disagree": 0}, "on_each_pair's_order": {"agree": 3, "disagree": 0}, "mean_difference": 1.17, "mean_absolute_difference_as_percent_of_the_mean_size": 0.5, "mean_absolute_difference_in_changes_between_members_as_percent_of_their_mean_size": 10.9}, "r²SCAN-D4 against ωB97M-V": {"on_each_member's_sign": {"agree": 3, "disagree": 0}, "on_each_pair's_order": {"agree": 3, "disagree": 0}, "mean_difference": 12.0, "mean_absolute_difference_as_percent_of_the_mean_size": 4.0, "mean_absolute_difference_in_changes_between_members_as_percent_of_their_mean_size": 27.2}, "ωB97M(2) against ωB97M-V": {"on_each_member's_sign": {"agree": 3, "disagree": 0}, "on_each_pair's_order": {"agree": 3, "disagree": 0}, "mean_difference": 24.1, "mean_absolute_difference_as_percent_of_the_mean_size": 8.0, "mean_absolute_difference_in_changes_between_members_as_percent_of_their_mean_size": 12.1}, "CCSD(T) against ωB97M-V": {"on_each_member's_sign": {"agree": 3, "disagree": 0}, "on_each_pair's_order": {"agree": 3, "disagree": 0}, "mean_difference": 31.3, "mean_absolute_difference_as_percent_of_the_mean_size": 10.5, "mean_absolute_difference_in_changes_between_members_as_percent_of_their_mean_size": 16.8}}}, {"quantity": "the length of the bond that breaks, in Å", "methods_and_checks": ["Relaxed in PBE0-D3(BJ), in the DFT code. On 33 measured gas-phase bond lengths, PBE0-D3(BJ) is off by a mean of 0.009 Å (0.5%), and passes the marks that were set beforehand."], "members": [{"member": "Ti(NMe2)(OMe)3", "PBE0-D3(BJ)": 1.885}, {"member": "Ti(NMe2)3(OMe)", "PBE0-D3(BJ)": 1.897}, {"member": "Ti(NMe2)4", "PBE0-D3(BJ)": 1.903}]}]}